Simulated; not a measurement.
{"formula": "Mg3ZnSe4", "space_group": "P-43m", "property": "point defect", "of": {"defect": "Al on Zn's site"}, "method": {"name": "r²SCAN+rVV10 supercell at one k-point, searched from several starting structures in PBEsol, corrected for its size, and set against HSE06's band edges", "program": "VASP 6.6.1, with our DFT code for the band edges and the permittivity, and pydefect 0.10.1 for the correction", "known_error": "Twenty donors' levels were 0.15 eV from measured ones on average, but the seven deeper than 0.1 eV were 0.4 off and the worst 1.4; formation energies were 0.5 eV off for Schottky and Frenkel pairs, nearly all in halides, and a like calculation of neutral oxygen vacancies was 0.8 eV off."}, "notes": ["Charges from +1 to −1 were calculated, in a supercell of 48 atoms whose images lie 10.1 Å apart. There, at one mean-value k-point, away from Γ, VASP relaxed eleven defect structures with PBEsol, and then, with r²SCAN+rVV10, the best at each charge that the defect held. A relaxation stops, often at its first step in the second functional, once it is predicted to gain under 4 meV more in the first or 8 meV in the second, and that gain is counted. One that runs out of steps may have up to 50 meV left. The size correction (after Kumagai and Oba) uses a static permittivity of 7.3.", "The remaining notes are on the crystal's structure and ground state.", "The gap in r²SCAN+rVV10 is typically 20 to 30% too narrow, by our tests."], "caution": "Some of these results are doubtful; see the notes after them.", "values": {"host_band_gap_eV": 3.25, "stable_charges": [1, 0], "transition_levels": [{"charges": "+1/0", "above_valence_band_eV": 3.2, "below_conduction_band_eV": 0.05, "kind": "shallow donor"}], "formation_energy_with_fermi_level_at_valence_band_top_eV": {"+1": -2.06, "0": 1.14, "-1": 4.7}, "formation_energy_with_fermi_level_in_mid_gap_eV": -0.43, "growth_for_these_energies": {"favours_the_defect": "most", "chemical_potentials_from_elements_at_0_K_eV": {"Al": -0.1, "Zn": 0.0}, "in_equilibrium_with": ["the phases into which the crystal would decompose, in its place", "elemental Zn", "solid ZnSe from the Materials Project", "solid ZnAl₂Se₄ from the Materials Project"]}}, "structure": {"cell": {"a": 5.857}, "sites": [["Mg", "3c", 0, 0.5, 0.5], ["Zn", "1a", 0, 0, 0], ["Se", "4e", 0.2434, 0.2434, 0.2434]], "relaxed_in": "r²SCAN+rVV10", "starting_structure": "a calculated one from the Alexandria database"}, "ground_state": {"method": "r²SCAN+rVV10", "program": "our DFT code", "energy_above_hull_meV_per_atom": 31, "magnetic_order": "none"}, "notes_on_the_results": {"notes": ["Aligned by the mean electrostatic potential, HSE06's valence-band top lies 0.34 eV below r²SCAN+rVV10's, and its conduction-band bottom 0.13 eV above r²SCAN+rVV10's, whose gap is 2.78 eV with the supercell's settings. Unless it is said below, a deep level stays put while those edges move, so its depth changes by that edge's shift.", "The level (+1/0) is shallow: no deeper state of its electron was found by a search that began in PBEsol, and a hydrogen-like model with a calculated band mass of 0.2 free-electron masses binds it by roughly 0.052 eV. No negative state was found to be stable in the gap (though the crossing (+1/−1) lies only 0.13 eV inside the conduction band).", "At a charge of +1, it has 4 Se at 2.43 Å, where Zn had 4 Se at 2.47 Å.", "At a charge of −1 it or the atoms near it can rearrange, but the best such structure that was found misses being stable by 0.31 eV where it comes nearest: it has 3 Se at 2.53 Å and 3 Mg at 2.93 Å, where Zn had 4 Se at 2.47 Å (of which 1 Se is now 3.79 Å away), and lies 1.4 Å off the site.", "These energies put the crystal 31 meV per atom above its competing phases of other formulas, so it is taken as level with them, which narrows the chemical potentials' range or fixes them.", "With the Fermi level less than 2.06 eV above the valence-band top its energy is below zero, so it would form until it had pushed the Fermi level back.", "Only the nearest neighbours are listed, so longer bonds may be left out. HSE06 often makes so wide a gap too narrow, by a few tenths of an eV or, in the widest, by over 2 eV, so levels may lie further from one edge or both than is given, and one just inside the true gap may be missed. The edges' error also passes into the formation energies of charged states, and of those with a shallow or localised carrier."]}, "run_times": {"this_property": ["Our DFT code, r²SCAN single point, 2 runs (8 atoms): 7 s (54 k-points) and 27 s (256 k-points) on 4 vCPUs.", "Our DFT code, r²SCAN single point with band energies, 3 runs (8 atoms): from 4 s (54 k-points, bands at 2 k-points) to 9 s (54 k-points, bands at 19 k-points) on 4 vCPUs, summing to 21 s.", "Our DFT code, HSE06 single point (8 atoms, 54 k-points): 9 s on 16 vCPUs (AMD EPYC).", "Our DFT code, r²SCAN DFPT Γ-point phonons, permittivity and Born charges with their ground state (8 atoms, 5×5×5 k-mesh, further k-points of its own for the field's response): 71 s on 4 vCPUs (Intel Xeon 6975P-C).", "pydefect, finite-size charge corrections, 14 runs: 2 to 3 s each on 4 vCPUs (AMD EPYC), summing to 30 s.", "Its runs, timed or not, include those on the perfect crystal, and any on an element, but not those behind its hull of competing phases."]}}